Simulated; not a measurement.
{"title": "Selective deposition: binding and first reactions of benzaldehyde on bare W(110)", "notation": "A star marks what is bound to the surface.", "series": [{"series": "Selective deposition: benzaldehyde on each surface", "what_changes": "the surface"}, {"series": "Selective deposition: each inhibitor on bare W(110)", "what_changes": "the inhibitor"}], "method": {"slab": "The slab was cut from the bulk crystal, with 4 atomic layers. The lowest 2 are held at the bulk's places. For this record DFT relaxed all but the 32 held atoms of the slab's 64 (W₆₄), in a periodic cell of 10.95 by 10.95 Å at 109° (1.13 nm²) that is 27.5 Å high.", "dft": "Plane-wave PAW DFT, with a cutoff of 540 eV (around which the plane waves fade out), a 3×3 mesh of k-points centred on Γ, Gaussian smearing of 0.2 eV and a dipole correction. Each gas is one molecule in a box, at the same cutoff. Structures were converged on r²SCAN+rVV10's own forces, to 0.03 eV/Å unless a doubt says otherwise, by our optimiser, in which a learned potential only chooses the next point. Each energy is then a single point with a search for lower electronic states, magnetic ones included. The values in optB88-vdW, rev-vdW-DF2 and RPBE are such single points on r²SCAN+rVV10's structures, and not those methods' own minima or saddles. RPBE has no dispersion term, so can put a state that dispersion binds, as it does a large adsorbed molecule, far too high.", "search_for_poses": "Poses of the whole molecule were proposed by the learned potential PET-MAD-S 1.6.0 and another learned potential, from 240 starts and by brief heating. DFT relaxed 5 of the lowest. The bound state is the lowest that stayed whole, of those and of the reactions' own starts, and a lower one may exist.", "search_for_reactions": "The sorts of reaction were chosen by rule, from the molecule's groups and the face's sites. Each was searched with the potential PET-MAD (PET-MAD-S 1.6, learned from r²SCAN without spin), with D3(BJ) added, from many docked starts at a few sites of each kind and from the lowest poses, by climbing from half-made bonds and by driving them. DFT followed the likeliest paths of the likeliest sorts, going by their tops and by how firmly their products are held. A product is its own path's, and a lower one may lie at another site. A saddle has a negative curvature in DFT, and was followed down on both sides. No barrier was searched for between the gas, the bound state and a path's own start. A lower path, or another reaction altogether, may exist.", "warnings": "The optimiser's points go through the program's interface for dynamics, which can warn of a trajectory's energy whenever the search jumps to an unrelated structure. A real change of electronic state at a given structure shows against its single point, and is then listed as a doubt.", "states": "All of these are r²SCAN+rVV10's, unless a key names another method. An atom's number is its place in the cell, and a bonded neighbour is any atom within about 1.3 times the sum of the covalent radii, which at a saddle can be a mere contact. Energies count from the surface before the step, with any arriving gas far away. An imaginary wavenumber is from DFT's curvature along a direction that the optimiser's model gave, so its size is a lower limit. Where a molecule has no bound empty level, its LUMO is a state of its box. A d band's centre is taken from 10 eV below the Fermi level to 5 eV above. The dipole is the whole cell's, and is positive where its positive end is on top. Lists of vibrations hold the other atoms still, and so can give a smaller imaginary one. Positions are those of the molecule and the atoms that hold it, with the vacuum along +z."}, "known_errors": ["This method's transition states missed our check against measurements: r²SCAN+rVV10 put 18 of 19, mostly of small molecules on silicon and metals, lower against the gas than experiments do, and was off by 0.38 eV on average (76% of their mean size, or 3.7 decades in a rate at 250 °C), and rev-vdW-DF2 by 0.30 eV (59%). A second check judged r²SCAN+rVV10's mean errors by pass marks that we fixed beforehand. Its measurements are mostly of small molecules, and its desorptions mostly of weakly bound ones, near 200 K. The 55 free-energy barriers to desorption from metals were 22% off, mostly too high, which passes, but is no better than guessing one value for all (rev-vdW-DF2 was 30% off, mostly too low, and misses). Without Au and Ag r²SCAN+rVV10's error is 32%, which would miss. The 31 on bare oxides and graphite were 18% off, which passes (rev-vdW-DF2 was 29% off, and misses). The 20 prefactors of desorption were 1.5 decades off, mostly too high, which only just passes, but is no better than guessing one value for all. The 16 free-energy barriers to a first reaction on metals were 26% off, mostly too low, which misses (rev-vdW-DF2 was 26% off, mostly too low, and misses). The 14 free-energy barriers to a layer's decomposition on metals were 51% off, mostly too high, which misses, and is no better than guessing one value for all (rev-vdW-DF2 was 50% off, and misses). The worst was four times too high, in a perfect layer that left its fragments no free site, and 3 more layers gave no value. The 10 chances that a precursor reacts at a collision were 4.2 decades off, too high in 8, which misses, and is no better than guessing one value for all (rev-vdW-DF2 was 4.0 decades off, too high in 8, and misses). About half of those references are our estimates from the dose that saturates a face, whereas the calculation is for its best site. The 12 chances that H₂ or CH₄ reacts at a collision with a metal were 1.6 decades off, too high in 12, which passes (rev-vdW-DF2 was 1.0 decades off, too high in 10, and passes). The 43 full layers' densities were 27% off, which misses. On metals the outcome was right for 42 of 43 molecules that react on heating, and 18 of 27 that leave whole, which misses. Another 5 of its slowest cases hadn't ended. No rate was checked for a precursor of Mo, Ru or Hf, on a native oxide, or for any precursor on a layer.", "In r²SCAN+rVV10, 39 bound states moved by 0.02 eV on average (1% of the binding), and by 0.2 eV at most. The tops of 34 fastest reactions moved by 0.11 eV (11% of the barrier): four were lower by 0.1 to 0.5 eV, and three were higher, the worst by 0.8 and 1.2 eV. Once a slower reaction's top fell by 0.5 eV, which made it the fastest. Both searches share their potentials and their rules for sites, so they can miss the same path.", "Outside the rates, energies are electronic ones, extrapolated to no smearing, with no zero-point, thermal or entropy terms and no spin–orbit coupling. They hold for this slab and coverage, and the slab's size wasn't varied for this case.", "The face is one ideal slab, without steps, defects or impurities other than any that its description names, and it carries one such molecule in each cell.", "These are calculated steps on ideal slabs, and no forecast of whether or where a film grows, even where the methods agree. A rule that we built on such steps called 22 of 50 published cases of selective deposition rightly (44%), where always saying “no selectivity” gets 25."], "binding": {"value": {"quantity": "adsorption energy, which is negative where it binds. With its sign turned it's the barrier to desorption, if none lies in the way of adsorption", "eV": {"r²SCAN+rVV10": -4.88, "optB88-vdW": -3.87, "rev-vdW-DF2": -4.23, "RPBE": -2.15}, "agreement": "The slab's 3 methods with dispersion agree on the sign, and span 1.01 eV, or 21% of r²SCAN+rVV10's value. RPBE, without dispersion, has the same sign as r²SCAN+rVV10."}, "relaxed_poses_above_the_lowest_in_r²SCAN+rVV10_eV": "0.00, 0.02, 0.24, 0.29, 0.47. These are the relaxations' own energies, before any search for a lower magnetic state.", "held_by": "1 bond between its O and the face's W and 12 bonds between its C and the face's W", "shortest_distances_Å": {"its O to the face's W": 1.97, "its C to the face's W": 2.17}, "its_most_stretched_bond": "O–C, by 14%", "states": {"the surface alone": {"bonded_neighbours_Å": {"W49": "10 W at 2.68 to 3.16", "W52": "10 W at 2.68 to 3.16"}, "bader_charges_e": {"W49": -0.06, "W52": -0.06}, "work_function_eV": 4.99, "d_band_centres_from_the_fermi_level_eV": {"W49": -0.2, "W52": -0.2}, "dipole_e_Å": 0.06}, "the free molecule": {"bonded_neighbours_Å": {"O65": "C66 1.21", "C67": "C72 1.39, C68 1.40, C66 1.47"}, "bader_charges_e": {"O65": -1.16, "C67": -0.03}, "homo_lumo_gap_eV": {"r²SCAN+rVV10": 3.49}}, "the bound molecule": {"bonded_neighbours_Å": {"W49": "C67 2.17, C66 2.32, C72 2.57, C68 2.65, 10 W at 2.70 to 3.23", "W52": "O65 1.97, C66 2.53, 10 W at 2.71 to 3.26", "O65": "C66 1.38, W52 1.97", "C67": "C68 1.45, C72 1.46, C66 1.46, W49 2.17"}, "bader_charges_e": {"W49": 0.36, "W52": 0.47, "O65": -1.11, "C67": -0.18, "sum over the atoms from the gas": -1.85}, "work_function_eV": 4.23, "dipole_e_Å": 0.53}}, "vibrations": {"method": "r²SCAN+rVV10, harmonic, with imaginary wavenumbers written as negative", "moving_atoms": "C7H6O", "zero_point_energy_less_the_reactants_eV": -0.1, "wavenumbers_per_cm": [3166, 3165, 3064, 3041, 2880, 2837, 1420, 1374, 1346, 1326, 1311, 1277, 1243, 1174, 1104, 1097, 1077, 1003, 976, 946, 902, 890, 871, 850, 757, 718, 691, 643, 592, 587, 569, 541, 537, 432, 377, 312, 267, 256, 254, 179, 133, 96]}, "positions_Å": "W49 3.70 5.18 12.68; W50 2.75 7.76 12.73; W52 4.58 2.56 12.85; W61 0.90 5.14 12.72; W62 -0.03 7.76 12.66; O65 4.61 3.02 14.77; C66 4.73 4.38 14.60; C67 3.55 5.20 14.85; C68 2.22 4.61 14.80; C69 1.04 5.43 14.89; C70 1.21 6.86 14.62; C71 2.51 7.50 14.89; C72 3.67 6.65 14.79; H73 5.69 4.80 14.97; H74 2.16 3.57 15.12; H75 0.18 5.07 15.44; H76 0.34 7.48 14.92; H77 2.55 8.40 15.48; H78 4.62 7.06 15.11"}, "reactions": [{"sort": "scission of one of its C–H bonds", "equation": "benzaldehyde → C₇H₅O* + H*, by C–H scission", "reacting_bonds": {"where_the_path's_search_began": "at a C bonded to one C, one H and one O, with the molecule's H brought to a W atom bonded to ten W, and its C to a W atom bonded to ten W", "bonds_to_break": ["C66–H73"], "pairs_that_the_search_drew_together": ["H73–W58", "C66–W54"]}, "outcome": "One saddle was found on the path. Another proposed path has a saddle 0.32 eV lower in r²SCAN+rVV10, but was passed over, as its product was poorer or its other stages higher or not found. The product has a lower form, which a learned potential found and DFT relaxed, and the way to it wasn't calculated. The reaction energy is that form's.", "values": [{"quantity": "barrier, from the bound molecule to the highest saddle", "eV": {"r²SCAN+rVV10": 0.68, "optB88-vdW": 0.66, "rev-vdW-DF2": 0.62, "RPBE": 0.68}, "agreement": "The slab's 3 methods with dispersion span 0.06 eV, or 9% of r²SCAN+rVV10's value."}, {"quantity": "energy of the highest saddle, from the reactants apart", "eV": {"r²SCAN+rVV10": -4.19, "optB88-vdW": -3.21, "rev-vdW-DF2": -3.61, "RPBE": -1.47}, "agreement": "The slab's 3 methods with dispersion agree on the sign, and span 0.98 eV, or 23% of r²SCAN+rVV10's value. RPBE, without dispersion, has the same sign as r²SCAN+rVV10."}, {"quantity": "reaction energy with all the products on the surface, from the reactants apart", "eV": {"r²SCAN+rVV10": -5.31, "optB88-vdW": -4.22, "rev-vdW-DF2": -4.61, "RPBE": -2.46}, "agreement": "The slab's 3 methods with dispersion agree on the sign, and span 1.09 eV, or 21% of r²SCAN+rVV10's value. RPBE, without dispersion, has the same sign as r²SCAN+rVV10."}], "states": [{"state": "the path's start", "is": "a minimum", "energy_eV": -4.86, "lengths_Å": {"C66–H73": 1.13, "H73–W58": 2.2, "C66–W54": 2.36}, "bonded_neighbours_Å": {"W54": "C67 2.16, C66 2.36, C72 2.43, C68 2.44, 10 W at 2.72 to 3.17", "W58": "C66 2.39, 10 W at 2.65 to 3.18", "C66": "H73 1.13, O65 1.38, C67 1.48, W54 2.36, W58 2.39, W59 2.57", "H73": "C66 1.13"}, "bader_charges_e": {"W54": 0.39, "W58": 0.13, "C66": 0.24, "H73": 0.02, "sum over the atoms from the gas": -1.94}, "work_function_eV": 4.27, "dipole_e_Å": 0.5, "other_bonds_since_the_reactants": "W49–C70, W49–C71, W50–C69, W50–C70, W53–C72, W54–C67, W54–C68, W54–C72 and 3 more formed"}, {"state": "the saddle", "is": "a saddle", "energy_eV": -4.19, "lengths_Å": {"C66–H73": 1.7, "H73–W58": 1.82, "C66–W54": 2.32}, "imaginary_wavenumber_per_cm": 1010, "bonded_neighbours_Å": {"W54": "C67 2.17, C66 2.32, C68 2.42, C72 2.44, 10 W at 2.69 to 3.19", "W58": "H73 1.82, C66 2.19, 10 W at 2.66 to 3.20", "C66": "O65 1.34, C67 1.48, W58 2.19, W54 2.32, W59 2.53", "H73": "W58 1.82"}, "bader_charges_e": {"W54": 0.39, "W58": 0.33, "C66": 0.23, "H73": -0.17, "sum over the atoms from the gas": -2.15}, "work_function_eV": 4.35, "dipole_e_Å": 0.45, "other_bonds_since_the_reactants": "W49–C70, W49–C71, W50–C69, W50–C70, W53–C72, W54–C67, W54–C68, W54–C72 and 2 more formed"}, {"state": "the path's end", "is": "a minimum", "energy_eV": -5.05, "lengths_Å": {"C66–H73": 2.63, "H73–W58": 1.88, "C66–W54": 2.35}, "bonded_neighbours_Å": {"W54": "C67 2.16, C66 2.35, C68 2.42, C72 2.43, 10 W at 2.68 to 3.19", "W58": "H73 1.88, C66 2.15, 10 W at 2.65 to 3.22", "C66": "O65 1.37, C67 1.47, W58 2.15, W54 2.35, W59 2.49", "H73": "W57 1.86, W58 1.88"}, "bader_charges_e": {"W54": 0.39, "W58": 0.53, "C66": 0.09, "H73": -0.44, "sum over the atoms from the gas": -2.55}, "work_function_eV": 4.42, "dipole_e_Å": 0.41, "other_bonds_since_the_reactants": "W49–C70, W49–C71, W50–C69, W50–C70, W53–C72, W54–C67, W54–C68, W54–C72 and 4 more formed"}, {"state": "the settled product", "bonded_neighbours_Å": {"W54": "C67 2.16, C66 2.35, C68 2.41, C72 2.43, 10 W at 2.67 to 3.19", "W58": "H73 2.03, C66 2.14, 10 W at 2.66 to 3.23", "C66": "O65 1.38, C67 1.47, W58 2.14, W54 2.35, W59 2.55", "H73": "W62 1.91, W58 2.03, W63 2.05"}, "bader_charges_e": {"W54": 0.39, "W58": 0.48, "C66": 0.08, "H73": -0.48}, "work_function_eV": 4.41, "dipole_e_Å": 0.41}], "vibrations_at_its_top": {"method": "r²SCAN+rVV10, harmonic, with imaginary wavenumbers written as negative", "moving_atoms": "C7H6O", "zero_point_energy_less_the_reactants_eV": -0.27, "wavenumbers_per_cm": [3159, 3152, 3142, 2972, 2806, 1650, 1408, 1370, 1340, 1328, 1312, 1196, 1169, 1131, 1075, 1057, 1021, 975, 916, 905, 899, 886, 810, 745, 719, 666, 620, 575, 557, 538, 502, 470, 429, 409, 331, 312, 272, 230, 192, 164, 138, -1010]}, "positions_Å": {"the saddle": "W49 3.64 5.18 12.74; W50 2.69 7.76 12.80; W53 6.42 5.13 12.62; W54 5.46 7.75 12.63; W58 8.23 7.69 12.67; W59 7.31 10.34 12.80; O65 7.12 9.62 14.69; C66 6.94 8.35 14.31; C67 5.70 7.68 14.78; C68 4.48 8.47 14.73; C69 3.16 7.87 14.95; C70 3.08 6.42 14.95; C71 4.25 5.59 14.87; C72 5.52 6.25 14.55; H73 8.19 7.20 14.42; H74 4.58 9.53 14.99; H75 2.44 8.41 15.54; H76 2.18 5.99 15.38; H77 4.28 4.69 15.47; H78 6.42 5.64 14.78", "the settled product": "W49 3.64 5.18 12.75; W50 2.68 7.76 12.79; W53 6.44 5.15 12.63; W54 5.45 7.76 12.62; W58 8.22 7.68 12.73; W59 7.28 10.37 12.81; W62 10.95 7.74 12.64; W63 10.03 10.35 12.64; O65 7.07 9.67 14.64; C66 6.96 8.34 14.32; C67 5.70 7.71 14.76; C68 4.47 8.49 14.69; C69 3.16 7.88 14.94; C70 3.08 6.44 14.96; C71 4.25 5.61 14.87; C72 5.52 6.28 14.55; H73 9.68 8.66 13.74; H74 4.56 9.56 14.96; H75 2.43 8.43 15.52; H76 2.18 6.00 15.39; H77 4.29 4.71 15.46; H78 6.43 5.68 14.78"}}], "rates": {"about": "Rates are by transition-state theory, from each named method's energies on r²SCAN+rVV10's structures, with a value for each temperature. The spread is the range of the methods' logarithms. rev-vdW-DF2 and optB88-vdW are close kin, so their agreement shows little. Gases are ideal, with their translation, rigid rotation, symmetry number and spin. Calculated vibrations are r²SCAN+rVV10's harmonic ones, of the whole molecule and of the surface's light atoms that it engages. A small imaginary one counts as real, and any under 50 cm⁻¹ is raised to that. Every site is taken to cover 0.2 nm², to match the calculated one, to ignore its neighbours and to trap each molecule that strikes it while it's empty. Desorption follows from that by detailed balance. “At once” marks a constant over kT/h, about 10¹³ s⁻¹, where this theory fails and no spread is given. A reaction's rate is how fast an unreacted site is converted for good, if that were its only reaction. A product can fall back until its by-product leaves, or until a further step uses it up, which is assumed to take a second. Only the time that a site spends unreacted is counted, so a rate can exceed that step's. An H atom that splits off an arriving molecule on a metal is assumed not to return. The rate includes the wait for a molecule, so it can't exceed the collisions, and methods that all reach that limit may still differ on the barrier. Tunnelling, other conformers and a weakly bound molecule's free gliding are left out, so the spread isn't the whole error. These are single steps on an ideal face, and not rates of growth.", "celsius": [150, 250, 350, 450], "gas_pressure_Pa": 10, "log10_collisions_with_a_site_per_second": [4.4, 4.3, 4.3, 4.3], "the_whole_molecule": {"vibrations": "calculated", "entropy_of_adsorption_J_per_mol_K_at_250_C_and_1_bar": -228, "desorption": {"log10_prefactor_per_second_at_250_C": 20.0, "arrhenius_activation_energy_eV_at_250_C": {"r²SCAN+rVV10": 4.93, "rev-vdW-DF2": 4.28, "optB88-vdW": 3.92}, "log10_rate_constant_per_second": {"r²SCAN+rVV10": [-38.7, -27.5, -19.9, -14.4], "rev-vdW-DF2": [-31.0, -21.2, -14.6, -9.9], "optB88-vdW": [-26.7, -17.8, -11.7, -7.4], "spread": [12.0, 9.7, 8.2, 7.0]}}, "log10_share_of_sites_taken_if_it_did_not_react": {"r²SCAN+rVV10": [0.0, 0.0, 0.0, 0.0], "rev-vdW-DF2": [0.0, 0.0, 0.0, 0.0], "optB88-vdW": [0.0, 0.0, 0.0, 0.0], "spread": [0.0, 0.0, 0.0, 0.0]}}, "reactions": [{"equation": "benzaldehyde → C₇H₅O* + H*, by C–H scission", "note": "By r²SCAN+rVV10 at 450 °C its H could return within a second, so its rate holds only if that H is carried off.", "vibrations": "calculated", "over_its_transition_state_from_the_bound_molecule": {"log10_prefactor_per_second_at_250_C": 13.2, "arrhenius_activation_energy_eV_at_250_C": {"r²SCAN+rVV10": 0.56, "rev-vdW-DF2": 0.49, "optB88-vdW": 0.54}, "log10_rate_constant_per_second": {"r²SCAN+rVV10": [6.6, 7.9, 8.7, 9.4], "rev-vdW-DF2": [7.4, 8.5, 9.3, 9.8], "optB88-vdW": [6.8, 8.1, 8.9, 9.5], "spread": [0.8, 0.6, 0.6, 0.4]}}, "log10_reverse_rate_constant_per_second": {"r²SCAN+rVV10": [0.5, 3.0, 4.7, 5.9], "rev-vdW-DF2": [1.9, 4.1, 5.6, 6.7], "optB88-vdW": [1.7, 4.0, 5.5, 6.6], "spread": [1.4, 1.1, 0.9, 0.8]}, "log10_chance_that_a_colliding_molecule_reacts_before_it_leaves": {"r²SCAN+rVV10": [0.0, 0.0, 0.0, 0.0], "rev-vdW-DF2": [0.0, 0.0, 0.0, 0.0], "optB88-vdW": [0.0, 0.0, 0.0, 0.0], "spread": [0.0, 0.0, 0.0, 0.0]}, "log10_rate_per_site_per_second": {"r²SCAN+rVV10": [4.4, 4.3, 4.3, 4.3], "rev-vdW-DF2": [4.4, 4.3, 4.3, 4.3], "optB88-vdW": [4.4, 4.3, 4.3, 4.3], "spread": [0.0, 0.0, 0.0, 0.0]}}]}, "run_times": ["placing of the adsorbate's starts, by geometry alone: 3 s on 4 vCPUs (Intel Xeon).", "relaxations with a learned potential, and not DFT, 2 runs (78 atoms): 1 to 22 s each on one shared H100.", "anneals by molecular dynamics, and relaxations with a learned potential, and not DFT, 2 runs (78 atoms): 13 to 30 s each on one shared H100.", "search for poses with the learned potential PET-MAD-S 1.6.0 and D3 (78 atoms): 912 s on 16 vCPUs (AMD EPYC).", "r²SCAN+rVV10 relaxation, with the learned potential PET-MAD choosing the steps, 7 runs (64 to 78 atoms): 108 to 386 s each on 16 vCPUs (AMD EPYC).", "r²SCAN+rVV10 single point, with a search for lower electronic states, 6 runs (64 to 78 atoms): 536 to 1,348 s each on 16 vCPUs (AMD EPYC, Intel Xeon).", "r²SCAN+rVV10 relaxation of a molecule in the DFT code, with the learned potential PET-MAD choosing the steps (14 atoms): 24 s on 8 vCPUs (AMD EPYC).", "r²SCAN+rVV10 single point of a molecule in the DFT code, with a search for lower electronic states (14 atoms): 40 s on 8 vCPUs (AMD EPYC).", "search for the step's paths with the learned potential PET-MAD and D3(BJ) (78 atoms): 2,254 s on 16 vCPUs (AMD EPYC).", "r²SCAN+rVV10 search for saddles and their ends in the DFT code, with the learned potential PET-MAD choosing the steps (78 atoms): 10,428 s on 16 vCPUs (AMD EPYC).", "rev-vdW-DF2 single point, with a search for lower electronic states, 3 runs (64 to 78 atoms): 257 to 502 s each on 16 vCPUs (AMD EPYC).", "optB88-vdW single point, with a search for lower electronic states, 3 runs (64 to 78 atoms): 538 to 913 s each on 16 vCPUs (AMD EPYC, Intel Xeon).", "RPBE single point, with a search for lower electronic states, 3 runs (64 to 78 atoms): 257 to 728 s each on 16 vCPUs (AMD EPYC, Intel Xeon).", "rev-vdW-DF2 single point of a molecule in the DFT code, with a search for lower electronic states (14 atoms): 34 s on 8 vCPUs (AMD EPYC).", "optB88-vdW single point of a molecule in the DFT code, with a search for lower electronic states (14 atoms): 40 s on 8 vCPUs (Intel Xeon).", "RPBE single point of a molecule in the DFT code, with a search for lower electronic states (14 atoms): 19 s on 8 vCPUs (AMD EPYC).", "rev-vdW-DF2 single points on 3 structures in the DFT code, with a search for lower electronic states (78 atoms): 1,432 s on 16 vCPUs (AMD EPYC).", "optB88-vdW single points on 3 structures in the DFT code, with a search for lower electronic states (78 atoms): 1,973 s on 16 vCPUs (Intel Xeon).", "RPBE single points on 3 structures in the DFT code, with a search for lower electronic states (78 atoms): 1,401 s on 16 vCPUs (AMD EPYC).", "r²SCAN+rVV10 force constants by finite differences in the DFT code, 3 runs (78 atoms): 6,295 to 6,584 s each on 16 vCPUs (AMD EPYC, Intel Xeon).", "r²SCAN+rVV10 force constants by finite differences in the DFT code (14 atoms): 543 s on 8 vCPUs (AMD EPYC)."]}